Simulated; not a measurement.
{"formula": "CdGaSbSe", "space_group": "R3m", "property": "point defect", "of": {"defect": "Cd vacancy"}, "method": {"name": "HSE06 supercell at one k-point, with the atoms held where r²SCAN+rVV10 left them after a search in PBEsol, and corrected for its size", "program": "VASP 6.6.1, with our DFT code for the band gap and the permittivities, and pydefect 0.10.1 for the correction", "known_error": "This sort of defect wasn't checked systematically, but donors' levels deeper than 0.1 eV were 0.3 eV from measured ones on average, and anion vacancies' 0.5 eV; it binds localised holes less deeply than our study in r²SCAN, by up to 2 eV in the widest gaps."}, "notes": ["Charges from +2 to −2 were calculated, in a supercell of 48 atoms whose images lie 11.4 Å apart. There, at one mean-value k-point, away from Γ, VASP relaxed 22 defect structures with PBEsol, and then, with r²SCAN+rVV10, the best at each charge that the defect held. A relaxation stops, often at its first step in the second functional, once it is predicted to gain under 4 meV more in the first or 8 meV in the second, and that gain is counted. One that runs out of steps may have up to 50 meV left. The size correction (after Kumagai and Oba) uses a static permittivity of 12.5 to 12.9 by axis.", "At a charge of 0 or above, the vacancy's holes can bond the anions around it in many ways. So further starting structures brought those anions together, or moved one towards the empty site. The most promising new structures, if any, were also relaxed in r²SCAN+rVV10, and count where it finds them clearly lower. A still lower one isn't ruled out.", "The remaining notes are on the crystal's structure and ground state.", "Without spin–orbit coupling, a narrow gap in r²SCAN+rVV10 of a compound of Sb, Te, Hg or Tl can be too wide as well as too narrow.", "With spin–orbit coupling a gap in r²SCAN+rVV10 is usually too narrow, so it needn't be nearer the real one than the gap without."], "caution": "Some of these results are doubtful; see the notes after them.", "structure": {"cell": {"a": 4.305, "c": 21.238}, "sites": [["Cd", "3a", 0, 0, 0], ["Ga", "3a", 0, 0, 0.4956], ["Sb", "3a", 0, 0, 0.8692], ["Se", "3a", 0, 0, 0.3799]], "relaxed_in": "r²SCAN+rVV10", "starting_structure": "a guess, made by putting other elements into a structure that a learned potential had relaxed, and scaling its cell"}, "values": {"host_band_gap_eV": 0.97, "stable_charges": [0, -1, -2], "further_charges_may_be_stable": true, "transition_levels": [{"charges": "0/-1", "above_valence_band_eV": null, "below_conduction_band_eV": null}, {"charges": "-1/-2", "above_valence_band_eV": 0.36, "below_conduction_band_eV": 0.6}]}, "ground_state": {"method": "r²SCAN+rVV10", "program": "our DFT code", "energy_above_hull_meV_per_atom": 13, "magnetic_order": "none"}, "notes_on_the_results": {"notes": ["VASP then ran HSE06 on two of the defect's structures and on the perfect cell, with the atoms held. Those are the states that were stable in r²SCAN or might become so, and the hybrid hasn't tested any other charge. The valence-band top is the perfect cell's highest level, moved by r²SCAN's step from its k-point to the true top, and the gap of 1.0 eV is HSE06's by our DFT code. These values leave out spin–orbit coupling, which narrows the ground state's gap by 0.20 eV.", "As the Fermi level rises through the gap, the defect's charge goes from 0 to −1, then −2. (0/−1) isn't settled: at a charge of 0, a further hole may well be held like the one before it, but this method can't show by how much. (−1/−2) lies 0.36 eV above the valence-band top and 0.60 eV below the conduction-band bottom. It isn't known whether the defect can turn positive.", "Counting from the valence-band top, the study from r²SCAN+rVV10's energies, in the same gap, has (0/−1) not settled; (−1/−2) at 0.39 eV. That study's energy at a charge of −1 isn't plain r²SCAN's, whose self-interaction tends to spread a carrier. The trapped hole's energy is taken from its orbital, as calculated in the same structure without that carrier.", "At a charge of −2, its 3 nearest Se (at first 2.68 Å away) move about 0.2 Å inwards, and its nearest Sb (at first 2.78 Å away) moves about 0.35 Å inwards. At a charge of −1, with one unpaired electron and 68% of the atoms' spin on one Sb, its 3 nearest Se (at first 2.68 Å away) move about 0.25 Å inwards, and its nearest Sb (at first 2.78 Å away) moves about 0.1 Å outwards.", "With self-interaction taken out, the study in r²SCAN traps a hole 0.39 eV from the valence-band top, at a charge of −1. Methods can differ by half an eV or more on such a carrier, even on one structure."]}, "run_times": {"this_property": ["Our DFT code, r²SCAN single point, 2 runs (4 atoms): 6 s (108 k-points) and 8 s (392 k-points) on 4 vCPUs (AMD EPYC).", "Our DFT code, r²SCAN single point with band energies, 4 runs (4 atoms, 196 k-points): from 7 s (bands at 21 k-points) to 24 s (bands at 150 k-points) on 4 vCPUs (AMD EPYC), summing to 47 s.", "Our DFT code, HSE06 single point with band energies (4 atoms, 196 k-points, bands at 3 k-points): 65 s on 16 vCPUs (AMD EPYC).", "Our DFT code, r²SCAN single point with band energies (4 atoms, 196 k-points, bands at 4 k-points): 8 s on 4 vCPUs (AMD EPYC).", "Our DFT code, r²SCAN DFPT Γ-point phonons, permittivity and Born charges with their ground state (4 atoms, 392 k-points, further k-points of its own for the field's response): 49 s on 16 vCPUs (AMD EPYC).", "pydefect, finite-size charge corrections, 23 runs: 2 to 3 s each on 4 vCPUs, summing to 51 s.", "Its runs, timed or not, include those on the perfect crystal, and the semilocal search for the defect's structures."]}}